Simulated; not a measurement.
{"formula": "Sr2Co2O5", "space_group": "Ima2", "property": "vacancy", "of": {"defect": "Sr vacancy", "charge": 0}, "method": {"name": "r²SCAN+U (U = 2.3 eV on Co) supercell, relaxed in a fixed cell", "program": "dft", "known_error": ""}, "notes": ["It is in a ferrimagnetic supercell of 90 atoms that repeats every 11.7 Å.", "No start put an electron or a hole on a chosen atom, so a lower state in which one is trapped may have been missed.", "In the compound the chemical potential of Sr is at most its element's, and wherever it is lower, the vacancy costs less by as much.", "The remaining notes are on the crystal's structure and ground state.", "A real form can lie above another if it is made at high pressure or temperature. DFT can also misrank two forms, as r²SCAN puts rutile above anatase, and hcp Co above bcc.", "r²SCAN+U can choose the wrong magnetic order, or give one to a crystal that really has none."], "caution": "The crystal's structure or ground state is in some doubt; see the notes after the results.", "structure": {"cell": {"a": 16.098, "b": 5.471, "c": 5.367}, "sites": [["Sr", "8c", 0.1098, 0.0094, 0], ["Co", "4a", 0, 0, 0.4979], ["Co", "4b", 0.25, 0.5624, 0.0355], ["O", "4b", 0.25, 0.6185, 0.3901], ["O", "8c", 0.0043, 0.7486, 0.2494], ["O", "8c", 0.1436, 0.0312, 0.4877]], "relaxed_in": "r²SCAN+U (U = 2.3 eV on Co)", "starting_structure": "a measured one from the Crystallography Open Database"}, "values": {"formation_energy_with_its_atom_put_in_its_element_eV": 7.62, "the_same_with_no_atom_moved_eV": 9.19, "element_as": "fcc Sr (space group Fm-3m, ferromagnetic in r²SCAN, unlike the real metal; the moments lower that metal by about 8 meV per Sr atom)", "change_of_net_moment_muB": null}, "ground_state": {"method": "r²SCAN+U", "program": "dft", "energy_above_hull_meV_per_atom": 28, "magnetic_order": "ferrimagnetic", "kind_of_order_is_decided_in_this_method": false}, "notes_on_the_results": {"notes": ["Relaxing moves the nearest atoms: 8 O by between 0.01 Å inwards and 0.26 Å outwards.", "The vacancy is set against the supercell relaxed without it, which lies 0.18 eV under the undistorted crystal. A learned potential (PET-OMat) gave DFT its first guess, and found no other low minimum by pushing the atoms around this vacancy.", "The net moment changed by −8.7 μB, which is so much that the whole supercell's magnetisation has probably changed. So it isn't given as the vacancy's own, and the energy includes any such change.", "The remaining notes are on the crystal's structure and ground state.", "Another structure of this formula, one from the Materials Project in space group Pnma, lies 26 meV per atom below the crystal.", "The magnetic order is undecided, since the lowest states are too close to rank with confidence.", "The crystal comes out as a metal with its U, which suits insulators: a U favours moments, and an order of charges or orbitals that would open a gap can be missed."]}, "run_times": {"this_property": ["The learned potential PET-OMat, relaxations of a supercell with a vacancy (89 atoms, 1 defect position): 87 s on 16 vCPUs (AMD EPYC).", "r²SCAN+U relaxation in a fixed cell, 2 runs (16 k-points, spin-polarised): 8.9 min (90 atoms, 7 steps) and 13 min (89 atoms, 10 steps) on 16 vCPUs (AMD EPYC).", "r²SCAN+U single point, 2 runs (spin-polarised): 1.9 min (18 atoms, 625 k-points) and 13 min (89 atoms, 16 k-points) on 16 vCPUs (AMD EPYC).", "r²SCAN+U single point (18 atoms, 80 k-points, spin-polarised): 75 s on 4 vCPUs (AMD EPYC).", "r²SCAN+U single point, 2 runs (5×5×5 k-mesh, spin-polarised): 19 min (89 atoms) and 36 min (90 atoms) on 32 vCPUs (AMD EPYC).", "Together these used 40 vCPU-hours.", "Its runs, timed or not, include those on the perfect crystal, but not any shared ones behind its element's energy."]}}